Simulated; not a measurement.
{"formula": "SrLaPdAu", "space_group": "Amm2", "property": "orbital make-up of the electronic states", "method": {"name": "r²SCAN, with Löwdin's projections of the states", "program": "our DFT code", "known_error": "In our tests on 61 crystals, our DFT code and VASP agreed within 0.05 eV on a centre and 1 point on a share nine times in ten, but another choice of orbitals often changes a share by 10 to 60% of itself, and typically moves a centre by 0.1 eV, or by 0.3 for an early metal's d and 0.7 for a metal's p."}, "notes": ["Our DFT code projects the states on free atoms' orbitals, made orthogonal by Löwdin's method, and our own script averages over energy, so counts and shares are approximate.", "A shell's centre is the mean energy of the middle 80% of its filled states, over all its element's atoms, and its marks are the means around their 10% and 90% points. Its count includes its share of the bonds, so a formally empty shell has one too.", "Energies are from the Fermi level, and states are counted down to −12 eV, or −17 for La 5d. A shell may have gaps between its marks, so its centre is a mean and needn't be a level. Weight in a distant band can pull a mark far out, and the centre too.", "Densities of states are of both spins, and are converged to about 5%, except beside narrow peaks and in dips. Those at the Fermi level are averaged over about 0.1 eV, so beside a steep edge they take in its tail.", "The rest of the states lies in shells that aren't named, such as most elements' outer s, or in no orbital, as between the atoms. Most metals' empty p shells aren't projected on, so their neighbours' counts and shares take in part of that weight.", "The empty d shell of Sr is projected on for the shares, and not for the counts.", "The d shells of Sr and La are wide enough to take in part of the neighbours' states, so their weight in the filled states and at the Fermi level can be too high.", "The f shell of La is empty in the free atom, so its count is mixed in from other states, and its weight in the filled states and at the Fermi level depends much on the projection.", "These states are calculated without spin–orbit coupling, which would split Au 5d."], "values": {"filled_shells": {"La 5d": {"electrons_per_atom": 2.2, "centre_eV": -2.07, "lower_mark_eV": -5.0, "upper_mark_eV": -0.2}, "La 4f": {"electrons_per_atom": 0.2, "centre_eV": -2.19, "lower_mark_eV": -4.9, "upper_mark_eV": -0.2}, "Pd 4d": {"electrons_per_atom": 9.4, "centre_eV": -2.98, "lower_mark_eV": -3.9, "upper_mark_eV": -2.5}, "Au 5d": {"electrons_per_atom": 9.7, "centre_eV": -4.94, "lower_mark_eV": -5.2, "upper_mark_eV": -4.1}}, "states_at_the_fermi_level_per_eV_per_atom": 0.71, "mean_states_per_eV_per_atom_in_ranges_from_the_fermi_level": {"−1.5 to 0 eV": 0.34, "−0.3 to 0 eV": 0.73, "0 to 0.3 eV": 0.63, "0 to 1.5 eV": 0.94}, "shares_at_the_fermi_level_percent": {"La 5d": 44, "Sr 4d": 19, "Pd 4d": 4, "La 4f": 4, "Au 5d": 2, "the rest": 28}, "states_at_the_fermi_level_per_eV_per_atom_of_its_element": {"Sr 4d": 0.53, "La 5d": 1.26, "La 4f": 0.1, "Pd 4d": 0.1, "Au 5d": 0.047}}, "structure": {"cell": {"a": 4.611, "b": 4.116, "c": 11.518}, "sites": [["Sr", "2a", 0, 0, 0], ["La", "2b", 0.5, 0, 0.2735], ["Pd", "2a", 0, 0, 0.7262], ["Au", "2b", 0.5, 0, 0.5621]], "relaxed_in": "r²SCAN", "starting_structure": "a calculated one from the Alexandria database"}, "ground_state": {"method": "r²SCAN", "program": "our DFT code", "energy_above_hull_meV_per_atom": 43, "magnetic_order": "none"}, "notes_on_the_results": {"notes": ["Within 1.5 eV of the Fermi level the density of states, per eV and atom and averaged over about 0.1 eV, is highest (1.56) at the upper end of that range. Within 1.5 eV of the Fermi level it is lowest (0.056) at −1.35 eV."]}, "run_times": {"this_property": ["Our DFT code, r²SCAN single point with density of states, 2 runs (4 atoms, 648 k-points, 4,046-point k-mesh for the density of states): 29 s each on 16 vCPUs (AMD EPYC).", "Of these, the runs added for the analysis of the shells (methods run: r²SCAN) used 7.7 vCPU-minutes.", "Of these, the runs added for the analysis of the Fermi level (methods run: r²SCAN) used 7.7 vCPU-minutes.", "A calculation may also rest on runs that weren't added for it."]}}